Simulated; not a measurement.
{"formula": "RbCeBr5", "space_group": "C2/c", "property": "band gap", "method": {"name": "HSE06, without phonons or spin–orbit coupling, but for the values that name the coupling", "program": "dft", "known_error": "In our three tests on gaps that end in an empty f level, HSE06 without spin–orbit coupling lay 0 to 1.1 eV above the measured optical gap."}, "notes": ["HSE06's band edges were sought on its k-mesh, at points where the ground state's bands lie at or near their edges, and where its own levels pointed to a narrower gap. So a place that symmetry doesn't fix is usually taken from those bands, and is only rough.", "The change that spin–orbit coupling makes to the gap is from HSE06 made self-consistent with it.", "Coordinates of k are in the reciprocal axes of the conventional cell.", "The remaining notes are on the crystal's structure and ground state.", "r²SCAN leaves the 4f electron of trivalent Ce at the Fermi level, which can make an insulator a metal. A partly filled 4f shell has several states in r²SCAN, and a calculation can end in one that is up to 0.1 eV per atom above the lowest."], "caution": "The crystal's structure or ground state is in some doubt; see the notes after the results.", "structure": {"cell": {"a": 12.383, "b": 7.583, "c": 11.679, "beta": 114.46}, "sites": [["Rb", "4e", 0, 0.5059, 0.25], ["Ce", "4a", 0, 0, 0], ["Br", "4e", 0, 0.0331, 0.25], ["Br", "8f", 0.1233, 0.3115, 0.0435], ["Br", "8f", 0.2019, 0.1888, 0.6187]], "relaxed_in": "r²SCAN+rVV10", "starting_structure": "a calculated one from the Alexandria database"}, "values": {"band_gap_eV": 2.3, "gap_type": "indirect, but nearly direct", "valence_top_at": "near k = (0.57, 0.36, −0.19)", "conduction_bottom_at": "Γ", "least_direct_gap_eV": 2.32, "least_direct_gap_at": "zone-boundary point k = (0.5, 0.5, 0)", "band_gap_with_spin_orbit_eV": 2.14, "least_direct_gap_with_spin_orbit_eV": 2.16}, "ground_state": {"method": "r²SCAN+rVV10", "program": "dft", "energy_above_hull_meV_per_atom": 52, "band_gap_eV": 1.25, "magnetic_order": "none"}, "notes_on_the_results": {"notes": ["The remaining notes are on the crystal's structure and ground state.", "The crystal's relaxation moved far from the starting structure.", "Its Ce comes out tetravalent, with no moment, which is doubtful in a compound without N, O, F or Cl: in our tests Ce was trivalent in all 30 such compounds that had a gap and a measured structure, though most of their formulas ask for that. So the real crystal, if it exists, may have moments on Ce, and then a narrower gap or none, whatever the method's usual error."]}, "run_times": {"this_property": ["HSE06 single point with band energies (14 atoms, 30 k-points, bands at 5 k-points): 2.6 min on 32 vCPUs (Intel Xeon).", "HSE06 single point with band energies (14 atoms, 15 k-points, bands at 6 k-points): 2.1 min on 16 vCPUs (AMD EPYC).", "r²SCAN+SOC single point with band energies (14 atoms, 15 k-points, with a search for the band edges over many further k-points): 26 s on 16 vCPUs (Intel Xeon).", "HSE06+SOC single point with band energies (14 atoms, 15 k-points, bands at 3 k-points): 10 min on 32 vCPUs (Intel Xeon).", "r²SCAN single point, 2 runs (14 atoms): 19 s (24 k-points) and 29 s (75 k-points) on 4 vCPUs (Intel Xeon).", "r²SCAN single point with band energies, 2 runs (14 atoms, 24 k-points): 6 s (bands at 34 k-points) and 8 s (bands at 61 k-points) on 16 vCPUs (AMD EPYC).", "r²SCAN single point with band energies, 2 runs (14 atoms, 24 k-points): 22 s (bands at 17 k-points) and 28 s (bands at 21 k-points) on 4 vCPUs (Intel Xeon).", "Together these used 7.6 vCPU-hours."]}}